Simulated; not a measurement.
{"formula": "Bi2Se2S", "space_group": "R3m", "property": "point defect", "of": {"defect": "Sn on Bi's site", "site": ["Bi", "3a", 0, 0, 0.1981]}, "method": {"name": "HSE06 supercell at one k-point, with the atoms held where r²SCAN+rVV10 left them after a search in PBEsol, and corrected for its size", "program": "VASP 6.6.1, with our DFT code for the band gap and the permittivities, our DFT code for the step to the valence-band top, and pydefect 0.10.1 for the correction", "known_error": "Twenty donors' levels were 0.13 eV from measured ones on average, but the eight deeper than 0.1 eV were 0.3 off and the worst 1.2. Any check of this hybrid's levels against measurement, here or in the notes, used r²SCAN's step from the supercell's highest filled level to the valence-band top. None was repeated with the hybrid's own step, which is used here. That step is calculated in our DFT code, and is taken to be the same in VASP."}, "notes": ["Only the nearest neighbours are listed, so longer bonds may be left out.", "The remaining notes are on the crystal's structure and ground state.", "The ground state's two gaps alone don't show whether spin–orbit coupling has inverted the bands.", "Without spin–orbit coupling, the gap in r²SCAN+rVV10 of a compound of Pb, Bi or Po can be far wider than the real one, as it is in PbTe and Bi₂Te₃.", "With spin–orbit coupling a gap in r²SCAN+rVV10 is usually too narrow, unless the bands are inverted, so it needn't be nearer the real one than the gap without."], "caution": "Some of these results are doubtful; see the notes after them.", "structure": {"cell": {"a": 4.104, "c": 28.899}, "sites": [["Bi", "3a", 0, 0, 0], ["Bi", "3a", 0, 0, 0.1981], ["Se", "3a", 0, 0, 0.3876], ["Se", "3a", 0, 0, 0.5985], ["S", "3a", 0, 0, 0.8168]], "relaxed_in": "r²SCAN+rVV10", "starting_structure": "a calculated one from the Open Quantum Materials Database"}, "values": {"host_band_gap_eV": 1.11, "stable_charges": [1, -1], "transition_levels": [{"charges": "+1/-1", "above_valence_band_eV": 0.76, "below_conduction_band_eV": 0.35}]}, "ground_state": {"method": "r²SCAN+rVV10", "program": "our DFT code", "energy_above_hull_meV_per_atom": 23, "magnetic_order": "none"}, "notes_on_the_results": {"notes": ["Charges from +1 to −1 were calculated, in a supercell of 50 atoms whose images lie 10.9 Å apart. There, at one mean-value k-point, away from Γ, VASP relaxed ten defect structures with PBEsol, and then, with r²SCAN+rVV10, the best at each charge that the defect held. A relaxation stops, often at its first step in the second functional, once it is predicted to gain under 4 meV more in the first or 8 meV in the second, and that gain is counted. One that runs out of steps may have up to 50 meV left. The size correction (after Kumagai and Oba) uses a static permittivity of 13 to 83 by axis. Of two sites it is on the one that is lowest at a charge of −1, by 0.01 eV in PBEsol. Its other charges were started only there, and on another site its levels may differ.", "VASP then ran HSE06 on three of the defect's structures and on the perfect cell, with the atoms held. Those are the states that were stable in r²SCAN or might become so, and the hybrid hasn't tested any other charge. The valence-band top is the perfect cell's highest level, moved by HSE06's own step from its k-point to the true top, and the gap of 1.1 eV is HSE06's by our DFT code. These values leave out spin–orbit coupling, which narrows the ground state's gap by 0.65 eV. The step from the perfect cell's highest filled level to the valence-band top is 0.24 eV, by two HSE06 runs in our DFT code on r²SCAN+rVV10's structures: the perfect supercell at its one k-point, and the crystal's own cell on a k-mesh. Having only one k-point shifts that level, usually downwards through the exact exchange, and counting the step from it cancels that error.", "As the Fermi level rises through the gap, the defect's charge goes from +1 to −1. (+1/−1) lies 0.76 eV above the valence-band top and 0.35 eV below the conduction-band bottom. It takes more than one electron at once (negative U), and there the charge 0 lies 0.11 eV higher.", "Counting from the valence-band top, the study from r²SCAN+rVV10's energies, in the same gap, has (+1/−1) at 0.76 eV.", "At a charge of −1, it has 3 S at 2.78 Å and 3 Se at 3.11 Å, where Bi had 3 S at 2.75 Å and 3 Se at 3.06 Å. At a charge of +1, it has 3 S at 2.54 Å and 3 Se at 2.83 to 2.87 Å, where Bi had 3 S at 2.75 Å and 3 Se at 3.06 Å.", "The remaining notes are on the crystal's structure and ground state.", "The crystal lies 23 meV per atom above another structure of this formula, one built by analogy with a form of Bi₂Te₂S, in space group R-3m."]}, "run_times": {"this_property": ["Our DFT code, r²SCAN single point, 2 runs (5 atoms): 7 s (100 k-points) and 9 s (338 k-points) on 4 vCPUs (AMD EPYC).", "Our DFT code, r²SCAN single point with band energies, 2 runs (5 atoms, 200 k-points): 10 s (bands at 7 k-points) and 19 s (bands at 104 k-points) on 4 vCPUs (AMD EPYC).", "Our DFT code, HSE06 single point with band energies (5 atoms, 121 k-points, bands at 5 k-points): 90 s on 16 vCPUs (AMD EPYC).", "Our DFT code, r²SCAN single point with band energies (5 atoms, 144 k-points, bands at 4 k-points): 7 s on 4 vCPUs (AMD EPYC).", "Our DFT code, r²SCAN DFPT Γ-point phonons, permittivity and Born charges with their ground state (5 atoms, 200 k-points, 675-point k-mesh for the density and further k-points of its own for the field's response): 69 s on 16 vCPUs (AMD EPYC).", "pydefect, finite-size charge corrections, 11 runs: 2 to 3 s each on 4 vCPUs, summing to 25 s.", "Our DFT code, HSE06 single point of the perfect supercell for the step to the valence-band top (50 atoms, 1 k-point): 14 s on 16 vCPUs (Intel Xeon).", "Our DFT code, HSE06 single point with band edges for the step to the valence-band top (5 atoms, 147 k-points): 9 s on 16 vCPUs (Intel Xeon).", "Its runs, timed or not, include those on the perfect crystal, and the semilocal search for the defect's structures."]}}